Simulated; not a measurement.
{"formula": "Sr2Si5N8", "space_group": "Pmn2_1", "property": "relaxed structure and ground state", "method": {"name": "vdW-DF-cx", "program": "VASP 6.6.1", "in_general": "The crystal is relaxed with density functional theory in VASP, a plane-wave PAW code, using vdW-DF-cx, a nonlocal van der Waals functional, with spin. DFT starts from a learned potential's guess (PET-MAD or PET-OMat) where that lies near the starting structure, and from the starting structure too where the guess goes far. A few collinear magnetic orders are tried wherever a moment survives, and the relaxation keeps the starting symmetry unless such an order lowers it. All this is at 0 K, for perfectly ordered crystals, without zero-point energy, spin–orbit coupling or a Hubbard U. VASP gives the energies, forces and stresses, and our own optimiser moves the atoms and the cell, with the stress corrected for the finite cutoff."}, "values": {"volume_Å3_per_atom": 12.18, "density_g_per_cm3": 3.89, "formation_energy_eV_per_atom": -1.334, "band_gap_eV": 3.23, "least_direct_gap_eV": 3.27, "magnetic_order": "none"}, "structure": {"cell": {"a": 5.716, "b": 6.834, "c": 9.357}, "sites": [["Sr", "2a", 0, 0.1185, 0], ["Sr", "2a", 0, 0.1297, 0.368], ["Si", "2a", 0, 0.5805, 0.9071], ["Si", "2a", 0, 0.5988, 0.4658], ["Si", "2a", 0, 0.9458, 0.6907], ["Si", "4b", 0.2476, 0.6672, 0.1849], ["N", "2a", 0, 0.4131, 0.5941], ["N", "2a", 0, 0.5701, 0.0966], ["N", "2a", 0, 0.8119, 0.848], ["N", "2a", 0, 0.8278, 0.5285], ["N", "4b", 0.2505, 0.0858, 0.6963], ["N", "4b", 0.2493, 0.5555, 0.3567]], "relaxed_in": "vdW-DF-cx", "starting_structure": "a calculated one from the Materials Project", "before_relaxation": {"space_group": "Pmn2_1", "cell": {"a": 5.708, "b": 6.839, "c": 9.331}, "sites": [["Sr", "2a", 0, 0.1175, 0], ["Sr", "2a", 0, 0.1288, 0.3683], ["Si", "2a", 0, 0.5801, 0.907], ["Si", "2a", 0, 0.5981, 0.4662], ["Si", "2a", 0, 0.9453, 0.6907], ["Si", "4b", 0.2483, 0.6672, 0.1852], ["N", "2a", 0, 0.4141, 0.5949], ["N", "2a", 0, 0.5747, 0.0964], ["N", "2a", 0, 0.8091, 0.8459], ["N", "2a", 0, 0.8251, 0.5301], ["N", "4b", 0.247, 0.0873, 0.6963], ["N", "4b", 0.2494, 0.5559, 0.3571]]}}, "notes_on_the_results": {"notes": ["Relaxed Sr₂Si₅N₈: space group Pmn2_1, 30 atoms in the primitive cell, 12.18 Å³ per atom, 3.89 g/cm³", "Neighbours: Sr1 has 10 N at 2.53 to 3.22 Å and 1 Si at 3.13 Å [1 more N at 3.86 Å]. Sr2 has 8 N (6 at 2.55 to 2.89 and 2 at 3.24 Å) [2 more N at 3.40 Å]. Si1, Si2 and Si3 have 4 N at 1.67 to 1.78 Å [SiN₄ tetrahedron, angles 104 to 120°]. Si4 has 4 N at 1.69 to 1.78 Å [SiN₄ tetrahedron, angles 105 to 114°]. N1 has 3 Si (1 at 1.75 and 2 at 1.76 Å) and 1 Sr at 2.87 Å. N2 has 3 Si at 1.77 Å and 1 Sr at 3.22 Å. N3 and N4 have 2 Si at 1.67 to 1.73 Å (139 to 141° apart) and 3 Sr (1 at 2.53 to 2.55 and 2 at 2.89 Å). N5 has 2 Si at 1.69 and 1.72 Å (124° apart) and 3 Sr (1 at 2.60, 1 at 2.71 and 1 at 3.19 Å). N6 has 3 Si (1 at 1.77 and 2 at 1.78 Å) and 2 Sr at 2.97 and 3.24 Å. The shortest Si–Si distance is 2.83 Å and Sr–Sr 3.44 Å.", "Formation energy: −1.334 eV per atom, from fcc Sr (space group Fm-3m), Si (space group Fd-3m) and N₂ molecules.", "Magnetism: no moments survive from a start with parallel spins.", "Band gap (vdW-DF-cx): 3.23 eV, indirect, from a point near k = (0, 0.2, 0) to Γ. At their nearest, the two edges' k-points lie 0.18 Å⁻¹ apart. The least direct gap is 3.27 eV, at Γ. Here k is in the reciprocal axes of the conventional cell."]}, "run_times": {"this_calculation": ["VASP, vdW-DF-cx single point, 2 runs (30 atoms): 2.1 min (18 k-points, spin-polarised, light settings) and 2.9 min (72 k-points) on 32 vCPUs (Intel Xeon).", "The learned potential PET-OMat, finite-difference Hessian to precondition DFT's relaxation (30 atoms): 18 s on 4 vCPUs (AMD EPYC).", "VASP, vdW-DF-cx relaxation (30 atoms, 18 k-points, 4 steps): 4.5 min on 32 vCPUs (Intel Xeon).", "VASP, vdW-DF-cx single point with band energies (30 atoms, 36 k-points, bands at 77 k-points): 9.5 min on 32 vCPUs (Intel Xeon).", "Together these used 10 vCPU-hours."]}}